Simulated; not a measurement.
{"formula": "Co3Se4", "space_group": "Fd-3m", "property": "band gap", "method": {"name": "HSE06, without phonons or spin–orbit coupling", "program": "dft", "known_error": "In our tests on 44 magnetic insulators of 3d metals, HSE06 missed the measured gap, mostly an edge of absorption, by 0.7 eV on average, and was usually too wide."}, "notes": ["HSE06's band edges were sought on its k-mesh, at points where the ground state's bands lie at or near their edges, and where its own levels pointed to a narrower gap. So a place that symmetry doesn't fix is usually taken from those bands, and is only rough.", "HSE06 can open a false gap in a magnetic chalcogenide, pnictide or intermetallic compound of V, Cr, Fe, Co or Ni that is really a metal, or make a real gap far too wide: in one of our tests three times the measured one.", "Coordinates of k are in the reciprocal axes of the conventional cell.", "The remaining notes are on the crystal's structure and ground state.", "r²SCAN's large moments can open a gap in a chalcogenide or pnictide of Fe, Co or Ni that is really a metal, as FeSe is, though a real gap may also be over twice as wide.", "r²SCAN can choose the wrong magnetic order, or give one to a crystal that really has none."], "caution": "The crystal's structure or ground state is in some doubt; see the notes after the results.", "values": {"band_gap_eV": 1.19, "gap_type": "indirect", "valence_top_at": "near k = (0.33, 0.33, 0.33)", "conduction_bottom_at": "near k = (1, 0.08, 0.08)", "least_direct_gap_eV": 1.81, "least_direct_gap_at": "near k = (1, 0.08, 0.08)"}, "structure": {"origin_choice": 2, "cell": {"a": 9.983}, "sites": [["Co", "8a", 0.125, 0.125, 0.125], ["Co", "16d", 0.5, 0.5, 0.5], ["Se", "32e", 0.2618, 0.2618, 0.2618]], "relaxed_in": "r²SCAN", "starting_structure": "a calculated one from the Materials Project"}, "ground_state": {"method": "r²SCAN", "program": "dft", "energy_above_hull_meV_per_atom": 0, "band_gap_eV": 0.34, "magnetic_order": "antiferromagnetic", "kind_of_order_is_decided_in_this_method": false}, "notes_on_the_results": {"notes": ["The remaining notes are on the crystal's structure and ground state.", "The magnetic order is undecided, since the states that were compared may fill their orbitals differently."]}, "run_times": {"this_property": ["HSE06 single point with band energies (14 atoms, 3×3×3 k-mesh, bands at 3 k-points, spin-polarised): 73 s on 16 vCPUs (AMD EPYC)."]}}